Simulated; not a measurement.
{"property": "segregation of a dopant, solute or vacancy to a planar fault", "host": "Pt", "host_structure": "fcc", "fault": "coherent twin boundary on (1 1 1)", "guest": "Mg on a site of Pt", "series": ["Guests on sites of Pt at the coherent twin boundary on (1 1 1) in fcc Pt"], "definition": "A segregation energy is that of the cell with the guest at a site, less that with it at the reference, 9.1 Å from the fault's middle. A negative one means that the fault binds the guest.", "method": "r²SCAN, with plane waves and PAW, in a fixed periodic cell of 192 sites, in which the faults lie 18 Å apart and the guest 9.7 Å from its images. The learned potential PET-MAD, which knows no charge, relaxed 15 starts, with the guest or its neighbours pushed off each site. r²SCAN relaxed every atom, from each ideal site, keeping each start's symmetry. The plane waves faded out smoothly about a cutoff of 570 eV, with Gaussian smearing of 0.2 eV, and energies are taken to zero width. It was relaxed on 4×4×1 k-points, and its energy is on 7×7×2. The DFT code's search for lower electronic states ran on each final structure, on the coarser mesh, and included magnetic ones. PBEsol and RPBE repeated the main sites as single points on r²SCAN's structures, at 330 and 330 eV. The structures were scaled by 0.994 for PBEsol and 1.013 for RPBE, which brings the pure host to that functional's own volume. There is no spin–orbit coupling, and no vibration or temperature. Neighbours are listed out to 3.40 Å, or to 1.22 times the nearest one's distance if that is more.", "known_errors": "No segregation energy has been checked directly. The changes that they imply in an intrinsic fault's energy missed their check against four measured alloys of Cu and Ag, with 5 to 10% of solute: all fell, as measured, but the median error was 75% (8 mJ/m²), and the three of Cu fell too far. Wider or longer cells, or denser k-meshes, moved the energies of ten substitutional solutes in nonmagnetic elemental metals by 0.005 eV (5%) on average, and at most by 0.02. Larger cells weren't tried in compounds. A search with three times the starts and no symmetry changed one of 13 cases drawn at random, none of them an interstitial, by over 0.01 eV. That was Ni in TiN, by 0.06, which can leave its site in several directions. A metal's expansion is an estimate, corrected by the finer mesh's stress and a guessed stiffness, and can differ by 0.05 Å from its relaxed structure's.", "segregation_energy_on_the_site_nearest_the_fault's_middle_eV": {"r2SCAN": 0.025, "PBEsol": 0.005, "RPBE": 0.008}, "agreement": "A method is within 0.01 of zero, so the sign is unsure. They span 0.02, or 158% of their mean size.", "lowest_site_near_the_fault": {"height_ang": -2.3, "segregation_energy_eV": {"r2SCAN": -0.044, "PBEsol": -0.05, "RPBE": -0.045}}, "sites": [{"height_ang": 0.0, "segregation_energy_eV": {"r2SCAN": 0.025, "PBEsol": 0.005, "RPBE": 0.008}, "r2SCAN": {"without_the_guest": {"stacking": "hexagonal", "neighbours_ang": "6 Pt at 2.787, 6 Pt at 2.808", "bader_charge_e": -0.01}, "neighbours_ang": "12 Pt at 2.768", "move_off_the_site_ang": 0.0, "bader_charge_e": 1.66, "segregation_on_the_coarser_mesh_eV": 0.023}}, {"height_ang": -2.3, "segregation_energy_eV": {"r2SCAN": -0.044, "PBEsol": -0.05, "RPBE": -0.045}, "r2SCAN": {"without_the_guest": {"stacking": "cubic", "neighbours_ang": "9 Pt at 2.786, 3 Pt at 2.808", "bader_charge_e": 0.0}, "neighbours_ang": "9 Pt at 2.765, 3 Pt at 2.780", "move_off_the_site_ang": 0.05, "bader_charge_e": 1.66, "segregation_on_the_coarser_mesh_eV": -0.042}}, {"height_ang": -4.57, "segregation_energy_eV": {"r2SCAN": -0.025}, "r2SCAN": {"without_the_guest": {"stacking": "cubic", "neighbours_ang": "12 Pt at 2.786", "bader_charge_e": 0.0}, "neighbours_ang": "3 Pt at 2.752, 3 Pt at 2.757, 6 Pt at 2.763", "move_off_the_site_ang": 0.0, "bader_charge_e": 1.66, "segregation_on_the_coarser_mesh_eV": -0.032}}, {"height_ang": -6.85, "segregation_energy_eV": {"r2SCAN": -0.003}, "r2SCAN": {"without_the_guest": {"stacking": "cubic", "neighbours_ang": "12 Pt at 2.787", "bader_charge_e": 0.0}, "neighbours_ang": "6 Pt at 2.756, 6 Pt at 2.764", "move_off_the_site_ang": 0.0, "bader_charge_e": 1.66, "segregation_on_the_coarser_mesh_eV": -0.004}}, {"height_ang": -9.12, "role": "the reference", "stands_at_eV": 0.0, "r2SCAN": {"without_the_guest": {"stacking": "cubic", "neighbours_ang": "12 Pt at 2.787", "bader_charge_e": 0.0}, "neighbours_ang": "6 Pt at 2.757, 6 Pt at 2.764", "move_off_the_site_ang": 0.0, "bader_charge_e": 1.66}}], "change_in_the_fault's_energy_for_each_percent_of_those_sites_mJ_per_m2": {"about": "It's an estimate for dilute guests spread at random, with no segregation. One part sums the energies on the 5 atomic planes of Pt nearest the fault, and is uncertain by about 0.6, from the reference alone. The other is from the fault's own stress, as each per cent changes the lattice by −0.013%, taken as alike along all axes.", "r2SCAN": -2.9, "its_parts": {"from_the_sites": -2.7, "from_the_lattice": -0.3}}, "relaxation_volume_at_the_reference_from_the_cell's_pressure_r2SCAN_ang3": -0.6, "clean_fault_r2SCAN": {"energy_mJ_per_m2": 163, "expansion_along_the_normal_ang": 0.04, "volume_for_each_site_ang3": 15.34}, "perfect_crystal_r2SCAN": {"space_group": "Fm-3m (225)", "unstrained_cell_to_which_the_indices_refer": {"a_ang": 3.942, "b_ang": 3.942, "c_ang": 3.942, "alpha": 90.0, "beta": 90.0, "gamma": 90.0}, "bulk_modulus_at_fixed_shape_and_sites_GPa": 271}, "structures_r2SCAN": {"about": "The atoms are those nearest the guest, in Å from it, with z along the fault's normal.", "cell_ang": [[8.361, -4.827, 0.0], [0.0, 9.655, 0.0], [0.0, 0.0, 36.49]], "at_a_height_of_0.0_ang": ["Mg 0.000 0.000 0.000", "Pt 1.379 2.400 0.000", "Pt 2.767 -0.006 0.000", "Pt -1.389 -2.394 0.000", "Pt 1.389 -2.394 0.000", "Pt -2.767 -0.006 0.000", "Pt -1.379 2.400 0.000", "Pt -1.382 0.798 -2.263", "Pt -1.382 0.798 2.263", "Pt 0.000 -1.596 -2.263", "Pt 0.000 -1.596 2.263", "Pt 1.382 0.798 -2.263", "Pt 1.382 0.798 2.263", "Pt -2.798 -1.616 -2.293", "Pt -2.798 -1.616 2.293", "Pt 2.798 -1.616 -2.293", "Pt 2.798 -1.616 2.293", "Pt 0.000 3.231 -2.293", "Pt 0.000 3.231 2.293", "Pt 4.173 2.409 0.000", "Pt 0.000 -4.818 0.000", "Pt -4.173 2.409 0.000", "Pt -1.392 -0.804 -4.544", "Pt -1.392 -0.804 4.544", "Pt 0.000 1.607 -4.544", "Pt 0.000 1.607 4.544", "Pt 1.392 -0.804 -4.544", "Pt 1.392 -0.804 4.544", "Pt 4.169 0.795 -2.299", "Pt 4.169 0.795 2.299"], "at_the_reference": ["Mg 0.000 0.000 0.000", "Pt 1.381 0.797 -2.250", "Pt -1.381 -0.797 2.250", "Pt 1.381 -0.797 2.250", "Pt 0.000 -1.594 -2.250", "Pt 0.000 1.594 2.250", "Pt -1.381 0.797 -2.250", "Pt 1.382 2.393 0.000", "Pt 2.764 0.000 0.000", "Pt -1.382 -2.393 0.000", "Pt 1.382 -2.393 0.000", "Pt -2.764 0.000 0.000", "Pt -1.382 2.393 0.000", "Pt 2.797 1.615 2.269", "Pt -2.797 -1.615 -2.269", "Pt 0.000 -3.230 2.269", "Pt 2.797 -1.615 -2.269", "Pt -2.797 1.615 2.269", "Pt 0.000 3.230 -2.269", "Pt 1.393 0.804 4.528", "Pt -1.393 -0.804 -4.528", "Pt 0.000 -1.608 4.528", "Pt 1.393 -0.804 -4.528", "Pt -1.393 0.804 4.528", "Pt 0.000 1.608 -4.528", "Pt -4.167 -0.794 2.270", "Pt 2.771 3.212 -2.270", "Pt -2.771 -3.212 2.270", "Pt 4.167 0.794 -2.270", "Pt -1.396 -4.006 -2.270"]}, "run_times": ["r²SCAN relaxation of the perfect crystal, in the DFT code (1 atoms): 16 s on 8 vCPUs (AMD EPYC).", "r²SCAN relaxation of a fault, with single points of it and of the perfect crystal, in the DFT code, in which at least one calculation stopped for want of memory (16 atoms): 1,510 s on 16 vCPUs (Intel Xeon).", "a search of a guest's sites and forms on the learned potential PET-MAD (192 atoms): 58 s on 16 vCPUs (Intel Xeon).", "r²SCAN runs of the wide cell without a guest, in the DFT code (192 atoms): 259 s on 16 vCPUs (Intel Xeon).", "r²SCAN runs of the wide cell without a guest, in the DFT code (192 atoms): 38 s on one H100.", "r²SCAN relaxation and single point of a guest at one site, in the DFT code, 4 runs (192 atoms): 90 to 100 s each on one H100.", "r²SCAN relaxation and single point of a guest at one site, in the DFT code (192 atoms): 1,630 s on 32 vCPUs (AMD EPYC).", "PBEsol search for the perfect crystal's volume, in the DFT code (1 atoms): 5 s on 8 vCPUs (AMD EPYC).", "PBEsol single points on r²SCAN's structures, in the DFT code, 3 runs (192 atoms): 754 to 1,466 s each on 16 vCPUs (AMD EPYC 9755, Intel Xeon).", "RPBE search for the perfect crystal's volume, in the DFT code (1 atoms): 5 s on 8 vCPUs (AMD EPYC).", "RPBE single points on r²SCAN's structures, in the DFT code, 3 runs (192 atoms): 754 to 2,619 s each on 16 vCPUs (AMD EPYC 9755, Intel Xeon, Intel Xeon 6975P-C)."]}